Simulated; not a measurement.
{"formula": "Ti2Ag", "space_group": "I4/mmm", "property": "vacancy", "of": {"defect": "Ag vacancy", "charge": 0}, "method": {"name": "r²SCAN supercell, relaxed in a fixed cell", "program": "dft", "known_error": "In 25 pure metals the vacancy's energy was 0.3 eV from the measured one on average and up to 1.1 eV off; no alloy or metallic compound was checked, and of magnetic compounds only two oxides, whose O vacancies were 0.3 and 0.9 eV too high."}, "notes": ["It is in a supercell of 48 atoms that repeats every 9.6 Å.", "In the compound the chemical potential of Ag is at most its element's, and wherever it is lower, the vacancy costs less by as much."], "values": {"formation_energy_with_its_atom_put_in_its_element_eV": 1.47, "the_same_with_no_atom_moved_eV": 1.5, "element_as": "fcc Ag (space group Fm-3m)", "change_of_net_moment_muB": 0.0}, "structure": {"cell": {"a": 2.936, "c": 11.888}, "sites": [["Ti", "4e", 0, 0, 0.3284], ["Ag", "2a", 0, 0, 0]], "relaxed_in": "r²SCAN", "starting_structure": "a calculated one from the Materials Project"}, "ground_state": {"method": "r²SCAN", "program": "dft", "energy_above_hull_meV_per_atom": 0, "magnetic_order": "none"}, "notes_on_the_results": {"notes": ["Relaxing moves the nearest atoms: 8 Ti by 0.03 Å inwards on average; 4 Ag by 0.02 Å outwards on average.", "A learned potential (PET-OMat) gave DFT its first guess, and found no other low minimum by pushing the atoms around this vacancy."]}, "run_times": {"this_property": ["The learned potential PET-OMat, relaxations of a supercell with a vacancy (47 atoms, 1 defect position): 24 s on 16 vCPUs (AMD EPYC).", "r²SCAN relaxation in a fixed cell, 2 runs (3×3×3 k-mesh, 4 steps): 2.2 min (47 atoms) and 3.9 min (48 atoms) on 16 vCPUs (AMD EPYC).", "r²SCAN single point, 5 runs: from 11 s (3 atoms, 2,880 k-points) to 5.3 min (47 atoms, 3×3×3 k-mesh, spin-polarised) on 16 vCPUs, summing to 14 min.", "r²SCAN single point (3 atoms, 432 k-points): 7 s on 4 vCPUs (AMD EPYC).", "Together these used 5.5 vCPU-hours.", "Its runs, timed or not, include those on the perfect crystal, but not any shared ones behind its element's energy."]}}